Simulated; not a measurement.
{"formula": "Ti5Ga2Al", "space_group": "I4/mmm", "property": "optical response and colour of a metal", "method": {"name": "r²SCAN", "program": "dft", "known_error": "In our tests on 21 metals, its reflectance near 633 nm missed the measured one by 4 percentage points in the median, but by 19 to 28 in copper, TiN and AuAl₂, and in an earlier test by 38 in VN."}, "notes": ["The spectrum is that of independent particles, without local fields or spin–orbit coupling. The free electrons' damping isn't calculated, but taken as 0.1 eV. The transitions between bands are smeared by 0.1 eV, and their lifetimes, which would smooth peaks and dips, are left out.", "A reflectance is a flat surface's at normal incidence, and the colour is that of its mirror reflection in daylight. They and ε are means over polarisations. The film is free-standing and has that mean ε, and the sunlight is AM1.5G. The sphere is far smaller than the wavelength, and a value for a range is a mean over photon energy.", "The lowest plasmon is taken as the first energy at which ε₁ rises through zero with an ε₂ under 2, or under 5 if that zero is sharp. The strongest peak of energy loss can lie far higher. Over 8 eV ε₁ often grazes zero, so the plasmon can be many eV wide, and another zero could have counted. Its energy hasn't been tested against measurement."], "structure": {"cell": {"a": 4.005, "c": 16.011}, "sites": [["Ti", "2a", 0, 0, 0], ["Ti", "8g", 0, 0.5, 0.1289], ["Ga", "4e", 0, 0, 0.2496], ["Al", "2b", 0, 0, 0.5]], "relaxed_in": "r²SCAN", "starting_structure": "a calculated one from the Alexandria database"}, "values": {"unscreened_plasma_energy_of_free_electrons_eV": 3.16, "least_unscreened_plasma_energy_over_polarisations_eV": 2.3, "polarisation_of_plasmon_and_onset": "across c", "lowest_plasmon_eV": 16.33, "interband_onset_eV": null, "reflectance_percent": {"450 nm": 49, "550 nm": 53, "633 nm": 53, "650 nm": 54}, "permittivity_at_633_nm": {"ε1": -0.57, "ε2": 18}, "interband_ε2": {"0.5 eV": 55, "0.75 eV": 59, "1 eV": 54, "1.25 eV": 28, "1.5 eV": 26, "2 eV": 18, "3 eV": 14, "5 eV": 9.5}, "plasmonic_quality_−ε1/ε2_at_633_nm": 0.03, "colour_CIELAB": {"L*": 77, "a*": -1, "b*": 3, "C*": 3}, "sunlight_absorbed_by_an_opaque_piece_percent": 42, "daylight_through_a_10_nm_film_percent": 25, "width_of_hyperbolic_range_eV": 0.0, "absorption_of_a_small_sphere_in_water_um2_per_um3": {"400 to 700 nm": 16, "700 to 1350 nm": 5.0}, "mean_interband_ε2_from_800_to_2500_nm": 44}, "ground_state": {"method": "r²SCAN", "program": "dft", "energy_above_hull_meV_per_atom": 64, "magnetic_order": "none"}, "notes_on_the_results": {"notes": ["The free electrons' plasma energy is 3.16 eV (3.5 across c and 2.3 along c). The plasmon is given for light polarised across c, where the crystal conducts best. That polarisation's ε₁ first rises through zero at 1.44 eV, but with an ε₂ of 25 that is too damped to count as a plasmon. The lowest zero that is sharp, or has little loss, is the plasmon at 16.33 eV.", "Up to 8 eV, the mean ε₂ of the transitions between bands has a local peak of 12 at 5.7 eV. For light polarised across c, the ε₂ of the transitions between bands is already over 1 at 0.3 eV, the lowest energy that is looked at, so no onset is given. A clear window, in which it stays under 1 just above the plasmon, is looked for only where the plasmon lies under 5 eV.", "At 633 nm, by axis, ε is −1.2 + 18i across c and 0.76 + 20i along c.", "The absorption of a small sphere of it in water has no strong, clear peak between 0.5 and 5 eV, but rises to 49 μm² per μm³ by 5 eV. The sphere's plasmon needs ε₁ near −3.5 and a small ε₂.", "From 4.89 eV to 5.63 eV, ε₁ is negative for one polarisation and positive for another, and that is the widest of several such stretches. But to count as hyperbolic it has to be larger in size than ε₂ in both, and no such range is 0.05 eV wide. Within that stretch it comes nearest at 5.44 eV, where ε is 1.6 + 11i across c and −1.4 + 7.8i along c."]}, "run_times": {"this_property": ["r²SCAN single point with independent-particle optics (8 atoms, 512 k-points, 110 bands, k·p interpolation between the k-points): 78 s on 4 vCPUs (Intel Xeon)."]}}